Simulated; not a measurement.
{"formula": "Mg2Ir3PdSi4", "space_group": "P-4m2", "property": "relaxed structure and formation energy", "method": {"name": "r²SCAN", "program": "dft", "known_error": "On alloys and other crystals with few anions or none in our tests, it missed measured formation enthalpies by 0.05 eV per atom and volumes by 1.5% on average. Its competing phases and elements may have used any of our builds. Put on one zero, their energies agreed within 0.13 meV per atom in nine of ten, but about one magnetic run in fifty ended in another state."}, "notes": ["A learned potential took the relaxation's first steps, and DFT finished it. No distortion of lower symmetry was looked for, except any that an order of spins or orbitals brings, so the crystal may be unstable against one.", "The values with spin–orbit coupling rest on a further run, with no atom moved. All the others leave it out.", "The hull is built from a list of measured and predicted phases of these elements, in the same method. Most of those were relaxed by a learned potential and then loosely by DFT, which in a few left the potential's cell as it was.", "In our tests the cohesive energies of 22 transition metals missed by 0.4 eV per atom on average, and a compound carries its elements' errors in proportion.", "The states at the Fermi level are averaged over about 0.1 eV.", "A label such as Ir1 counts that element's sites, in the structure's order.", "Our list of phases has no other structure of this formula, so none was compared."], "structure": {"cell": {"a": 3.902, "c": 10.341}, "sites": [["Mg", "2g", 0, 0.5, 0.2509], ["Pd", "1a", 0, 0, 0], ["Ir", "1b", 0.5, 0.5, 0], ["Ir", "2g", 0, 0.5, 0.6369], ["Si", "1c", 0.5, 0.5, 0.5], ["Si", "1d", 0, 0, 0.5], ["Si", "2g", 0, 0.5, 0.8642]], "relaxed_in": "r²SCAN", "before_relaxation": {"source": "a guess, made by putting other elements into a known structure and scaling its cell", "space_group": "P-4m2", "cell": {"a": 3.875, "c": 10.527}, "sites": [["Mg", "2g", 0, 0.5, 0.2427], ["Pd", "1a", 0, 0, 0], ["Ir", "1b", 0.5, 0.5, 0], ["Ir", "2g", 0, 0.5, 0.6395], ["Si", "1c", 0.5, 0.5, 0.5], ["Si", "1d", 0, 0, 0.5], ["Si", "2g", 0, 0.5, 0.8686]]}}, "values": {"formation_energy_eV_per_atom": -0.661, "energy_above_hull_meV_per_atom": 67, "cohesive_energy_eV_per_atom": 5.42, "band_gap_eV": 0.0, "states_at_fermi_level_per_eV_per_atom": 0.34, "unenhanced_sommerfeld_coefficient_mJ_per_K2_per_mol_of_atoms": 0.81, "density_g_per_cm3": 8.9, "volume_Å3_per_atom": 15.75, "magnetic_order": "none", "formation_energy_with_spin_orbit_eV_per_atom": -0.652, "band_gap_with_spin_orbit_eV": 0.0, "states_at_fermi_level_with_spin_orbit_per_eV_per_atom": 0.34, "dimensions_of_bonding": 3, "is_polar": false, "nearest_neighbours_Å": {"Ir–Si": 2.35, "Pd–Si": 2.4, "Mg–Ir": 2.99}, "neighbours": {"Mg": "6 Ir (4 at 2.99 and 2 at 3.25 Å), 8 Si (4 at 3.01 and 4 at 3.23 Å) and 2 Pd at 3.25 Å", "Pd": "4 Si at 2.40 Å, 4 Ir at 2.76 Å and 4 Mg at 3.25 Å", "Ir1": "4 Si at 2.40 Å, 4 Pd at 2.76 Å and 4 Mg at 3.25 Å", "Ir2": "5 Si (1 at 2.35 and 4 at 2.41 Å) and 4 Mg at 2.99 Å", "Si1 and Si2": "4 Ir at 2.41 Å, 4 Si at 2.76 Å and 4 Mg at 3.23 Å [distorted cuboctahedron]", "Si3": "3 Ir (1 at 2.35 and 2 at 2.40 Å), 2 Pd at 2.40 Å and 4 Mg at 3.01 Å"}, "shortest_distances_of_other_pairs_Å": {"Mg–Mg": 3.9, "Pd–Pd": 3.9, "Ir–Ir": 3.9}, "lowest_mixture_of_other_formulas": [{"formula": "MgIrSi", "space_group": "Pnma", "share_of_atoms": 0.487, "formation_energy_eV_per_atom": -0.757, "structure_is_from": "OQMD"}, {"formula": "Ir3Si4", "space_group": "Pnma", "share_of_atoms": 0.248, "formation_energy_eV_per_atom": -0.707, "structure_is_from": "the Materials Project"}, {"formula": "Mg6Pd16Si7", "space_group": "Fm-3m", "share_of_atoms": 0.181, "formation_energy_eV_per_atom": -0.707, "structure_is_by_analogy": true}, {"formula": "Ir3Si5", "space_group": "P2_1/c", "share_of_atoms": 0.083, "formation_energy_eV_per_atom": -0.666, "structure_is_from": "the Materials Project"}], "energy_above_that_mixture_meV_per_atom": 67}, "notes_on_the_results": {"notes": ["The formation energy is relative to hcp Mg, fcc Ir, fcc Pd (ferromagnetic in r²SCAN, unlike the real metal; the moments lower that metal by about 10 meV per Pd atom) and diamond Si.", "No lower state came from starting with parallel or opposed spins."]}, "run_times": {"relaxation_and_ground_state": ["The learned potential PET-MAD, first guess at the structure, which DFT may not use (10 atoms): 11 s on 4 vCPUs (AMD EPYC).", "r²SCAN single point, 11 runs: from 9 s (10 atoms, 196 k-points, light settings) to 42 s (20 atoms, 98 k-points, spin-polarised, light settings) on 4 vCPUs (AMD EPYC), summing to 3.9 min.", "r²SCAN single point (20 atoms, 100 k-points, spin-polarised, light settings): 22 s on 16 vCPUs (AMD EPYC).", "r²SCAN relaxation (10 atoms, 256 k-points, 6 steps): 24 s on 4 vCPUs (AMD EPYC).", "r²SCAN relaxation (10 atoms, 588 k-points, 5 steps): 16 s on 16 vCPUs (AMD EPYC).", "r²SCAN single point with band energies (10 atoms, 294 k-points, bands at 149 k-points): 13 s on 16 vCPUs (AMD EPYC).", "r²SCAN single point with density of states (10 atoms, 128 k-points, 1,024-point k-mesh for the density of states): 18 s on 4 vCPUs (AMD EPYC).", "r²SCAN+SOC single point with density of states (10 atoms, 128 k-points, 1,024-point k-mesh for the density of states): 25 s on 16 vCPUs (AMD EPYC).", "Together these used 40 vCPU-minutes."]}}